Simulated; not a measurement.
{"formula": "LaAg3Ga2", "space_group": "C2/m", "property": "Bader charges", "method": {"name": "r²SCAN, with Bader's analysis of the density", "program": "our DFT code", "known_error": "In our tests on over 100 crystals, our DFT code's and VASP's mean charges of an element differed by 0.01 e in the median, and by about 0.3 e at most, in perchlorates, where our DFT code's match a calculation with all the electrons."}, "notes": ["Sites are numbered by element in the order of the structure's list, and are given only where an element's atoms differ by 0.05 e or more.", "A Bader charge is not an oxidation state: in a salt it's usually smaller, and in an alloy it also counts how the atoms share the space.", "Our own script averages the atoms' charges, and gives any maximum of the density on a bond between two like atoms of a non-metal or metalloid to those atoms.", "Electrons between the atoms, as in an electride, count as an atom's unless the density has a maximum there."], "values": {"mean_charges_e": {"La": 1.52, "Ag": -0.35, "Ga": -0.23}, "charges_of_unlike_sites_e": {"Ag1": -0.31, "Ag2": -0.37, "Ag3": -0.38}, "mean_basin_volumes_Å3": {"La": 24.0, "Ag": 20.3, "Ga": 19.6}}, "structure": {"cell": {"a": 16.602, "b": 4.316, "c": 7.725, "beta": 116.24}, "sites": [["La", "4i", 0.1495, 0, 0.0684], ["Ag", "4i", 0.0403, 0, 0.3749], ["Ag", "4i", 0.3155, 0, 0.556], ["Ag", "4i", 0.4032, 0, 0.3164], ["Ga", "4i", 0.1967, 0, 0.6993], ["Ga", "4i", 0.4816, 0, 0.8296]], "relaxed_in": "r²SCAN", "starting_structure": "a calculated one from the Alexandria database"}, "ground_state": {"method": "r²SCAN", "program": "our DFT code", "energy_above_hull_meV_per_atom": 81, "magnetic_order": "none"}, "run_times": {"this_property": ["Our DFT code, r²SCAN single point with Bader charges (12 atoms, 384 k-points): 31 s on 16 vCPUs (Intel Xeon)."]}}